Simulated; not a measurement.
{"material": "amorphous In₇₅Zn₁₃Ge₁₂ oxide", "nominal_atomic_percent": {"Ge": 4.81, "In": 30.06, "O": 59.92, "Zn": 5.21}, "how_its_cells_were_made": "The learned potential PET-MAD-S 1.6 cooled 6 melts of about 100 atoms (starting temperature 3100 to 3400 K) at 67 to 210 K/ps, with its pressure corrected to DFT's, to 45% of their starting temperature, and then to 300 K in a few ps. VASP, in r²SCAN+rVV10 without spin, then relaxed each glass's atoms and volume at 0 K. Springs kept the hot anions from pairing. So fast a quench leaves more disorder than a real glass has, and the composition may really crystallise or unmix.", "cells": 6, "density": {"method": "The volume that VASP's r²SCAN+rVV10 gave after the learned potential's quench.", "known_error": "It was 4% from the measured density (root mean square) in 45 oxide glasses and dense films.", "g_per_cm3": 6.45}, "thermal_conductivity": {"method": "Calculated by the harmonic theory of Allen and Feldman, in r²SCAN+rVV10 without spin, by our plane-wave PAW DFT code. That relaxed each cell's atoms again at its volume, to 0.003 eV/Å, and found its force constants by perturbation theory, at 500 eV and Γ. They were interpolated to 4×4×4 wavevectors, with the long-ranged forces of the Born charges. A mode's diffusivity sums its couplings to the others by the heat flux, and we gave that sum's delta function a Gaussian's standard deviation of 0.98 to 1 meV, which is four spacings of the lower half of the modes. The modes have Bose–Einstein statistics, and the structure is frozen at every temperature. Anharmonicity, the long free paths of sound waves, any electrons' heat and a film's interfaces are left out.", "known_error": "It usually reads low, and it failed its check on films. For about 55 bulk oxide glasses at room temperature, it gave a median 0.8 of the measured value, and 0.65 to 1.1 for eight in ten. About a quarter of those were measured as diffusivities, which we multiplied by our own heat capacities. For 19 oxide and nitride films the median was 0.8 too, but that range was 0.5 to 1.6, and it predicted the changes between one laboratory's films no better than assuming none. In–Zn and In–Ga–Zn oxides read 0.45 to 0.75, and no oxide of Hf or Zr could be checked. Other temperatures are nearly unchecked, and the cold values can be much lower still, as Si₃N₄'s was at 100 K.", "numerical_tests": "In tests on three to fourteen oxide cells each, other k-points, a higher cutoff or HSE06 moved the value at 300 K by under 2%. Twice the atoms moved Al₂O₃'s by 2%, and SiO₂'s by −1 ± 8%. VASP's force constants, with our own sum, agreed within 3% in two cells.", "at_300_k_w_per_m_k": 0.746, "its_standard_error_over_the_cells": 0.007, "by_cell_at_300_k_w_per_m_k": {"1": 0.746, "2": 0.752, "3": 0.726, "4": 0.771, "5": 0.751, "6": 0.728}, "thermal_diffusivity_at_300_k_mm2_per_s": 0.301, "by_temperature_w_per_m_k": {"100 K": 0.432, "150 K": 0.561, "200 K": 0.648, "250 K": 0.706, "300 K": 0.746, "400 K": 0.793, "500 K": 0.818, "600 K": 0.832}}, "minimum_thermal_conductivity": {"method": "Cahill and Pohl's formula, for comparison, with the speeds of sound from Voigt's averages of VASP's r²SCAN+rVV10 elastic constants. For those a learned potential proposed how the ions follow a strain.", "known_error": "For about 75 oxides and nitrides, the value at 300 K was a median 1.0 times the measured one, and 0.7 to 1.6 for eight in ten. Such cells' Young's moduli average about a fifth under the measured ones, so the speeds are probably a tenth low.", "longitudinal_and_transverse_speeds_km_per_s": [4.84, 2.43], "at_300_k_w_per_m_k": 0.88, "at_high_temperature_w_per_m_k": 0.97}, "thermodynamics": {"method": "Our harmonic sums over the same r²SCAN+rVV10 modes of our DFT code, at constant volume.", "known_error": "They weren't checked against measurements. They leave out anharmonicity, expansion, the glass transition and the configurational entropy.", "heat_capacity_j_per_g_k": {"100 K": 0.176, "150 K": 0.253, "200 K": 0.311, "250 K": 0.354, "300 K": 0.384, "400 K": 0.422, "500 K": 0.444, "600 K": 0.456}, "vibrational_entropy_at_300_k_j_per_k_and_mole_of_atoms": 22.2, "zero_point_energy_mev_per_atom": 62.1}, "vibrations": {"method": "Our sums over the same harmonic r²SCAN+rVV10 modes and Allen–Feldman diffusivities of our DFT code, with the cells pooled. A participation ratio is 1 where all atoms share a mode's energy equally.", "known_error": "They weren't checked against measurements. In four cells of various glasses, VASP's wavenumbers agreed within about 5 cm⁻¹ (root mean square). So small a cell describes the lowest band poorly, and overstates a localised mode's participation ratio.", "columns": ["per cent of the modes", "their mean diffusivity in mm²/s", "per cent of the conductivity at 300 K", "their mean participation ratio at Γ", "per cent of the infrared intensity at Γ, by the Born charges of every cell"], "by_wavenumber_per_cm": {"0 to 50": [2.0, 0.792, 6.9, 0.19, 0.2], "50 to 100": [9.8, 0.45, 18.5, 0.28, 1.3], "100 to 150": [12.4, 0.393, 20.0, 0.32, 2.5], "150 to 200": [9.9, 0.36, 14.2, 0.37, 4.3], "200 to 250": [8.7, 0.25, 8.4, 0.37, 5.2], "250 to 300": [6.9, 0.189, 4.8, 0.33, 8.6], "300 to 350": [6.9, 0.206, 5.0, 0.28, 10.9], "350 to 400": [6.4, 0.241, 5.0, 0.27, 14.4], "400 to 450": [6.7, 0.261, 5.3, 0.27, 14.4], "450 to 500": [6.4, 0.251, 4.5, 0.27, 11.4], "500 to 550": [6.0, 0.221, 3.4, 0.23, 7.2], "550 to 600": [5.4, 0.175, 2.2, 0.18, 5.0], "600 to 650": [4.1, 0.117, 1.0, 0.12, 3.3], "650 to 700": [2.8, 0.074, 0.4, 0.08, 3.1], "700 to 750": [2.3, 0.058, 0.2, 0.06, 3.3], "750 to 800": [2.0, 0.059, 0.2, 0.05, 3.3], "800 to 850": [1.0, 0.032, 0.0, 0.03, 1.4], "850 to 900": [0.1, 0.002, 0.0, 0.02, 0.1]}}, "dielectric_response": {"method": "Perturbation theory in r²SCAN+rVV10 by our DFT code, on a shifted 2×2×2 mesh, with the ions' part from the harmonic modes at Γ. One soft mode can dominate that part in a cell, so these are medians over every cell.", "known_error": "These weren't themselves checked against measurements. In 356 oxide cells both constants were a median 2% above those of a method in VASP, whose static constant erred by about 25% against measured oxides. That one was 1.6 to 1.8 times too high for five of nine films with much La or Zr, and only 0.4 to 0.6 of the four highest measured constants, those of Nb₂O₅, SrTa₂O₆, LaLuO₃ and a bismuth borate.", "electronic_dielectric_constant": 4.29, "static_dielectric_constant": 14.6, "mean_born_charges_e": {"Ge": 3.36, "In": 3.24, "O": -2.09, "Zn": 2.19}}, "notes_on_the_results": {"remarks": ["2 of the 6 melts showed Bragg peaks at first, and ended amorphous only when cooled again, faster."]}, "run_times": ["r²SCAN+rVV10 relaxation, perturbation theory with a field and Allen–Feldman sums in our DFT code, 6 runs (99 to 100 atoms): 622 to 757 s each on 16 vCPUs (AMD EPYC)."]}